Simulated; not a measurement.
{"formula": "AcInO3", "space_group": "Pnma", "property": "refractive index and optical absorption", "method": {"name": "r²SCAN by independent particles, moved to HSE06's gap, without excitons, local fields, phonons or spin–orbit coupling", "program": "dft", "known_error": "In our tests on 54 crystals with direct gaps over 1.2 eV, it missed the refractive index measured below the gap by 3% on average, while Abbe numbers were about a quarter too high, and absorption near the edge was often only half the measured."}, "notes": ["The onsets share the error of HSE06's gap. In our tests on 31 oxides and halides of Zn, Cd, Ga, In, Ge, Sn or Sb, HSE06's gap was nearly always narrower than the measured one, by 0.55 eV on average.", "The remaining notes are on the crystal's structure and ground state.", "The gap in r²SCAN is typically 20 to 30% too narrow, by our tests."], "values": {"refractive_index_at_long_wavelengths": 2.03, "electronic_permittivity": 4.13, "refractive_index_at_589_nm": 2.07, "refractive_index_at_589_nm_by_polarisation": {"along a": 2.07, "along b": 2.06, "along c": 2.08}, "birefringence_at_long_wavelengths": 0.017, "birefringence_at_589_nm": 0.018, "abbe_number": 35, "onset_of_direct_absorption_at_1_per_μm_eV": 4.34, "onset_above_band_gap_eV": 0.43, "onset_of_direct_absorption_at_10_per_μm_eV": 4.92, "direct_absorption_at_589_nm_per_μm": 0, "efficiency_of_an_ideal_solar_cell_0.5_μm_thick_by_direct_absorption_percent": 0.0}, "structure": {"cell": {"a": 5.998, "b": 8.363, "c": 5.875}, "sites": [["In", "4a", 0, 0, 0], ["Ac", "4c", 0.0446, 0.25, 0.4888], ["O", "4c", 0.468, 0.25, 0.594], ["O", "8d", 0.2061, 0.5506, 0.7051]], "relaxed_in": "r²SCAN", "starting_structure": "a calculated one from the Open Quantum Materials Database"}, "ground_state": {"method": "r²SCAN", "program": "dft", "energy_above_hull_meV_per_atom": 0, "magnetic_order": "none"}, "notes_on_the_results": {"notes": ["Every transition is moved up by 0.78 eV, which makes the least direct gap 3.92 eV, as in HSE06. That is also its band gap.", "The transition across r²SCAN's least direct gap, at Γ, is forbidden or nearly so: its Kane energy 2|p|²/m is under 0.01 eV. The first transition at that point whose mean Kane energy is 1 eV or more lies 0.43 eV higher.", "Direct absorption that is under 1 per μm, but can still matter in a thick piece, begins at the least direct gap of 3.92 eV.", "The polarisations' onsets lie close together: their spread, from where one reaches 1 per μm to where all do, is 0.01 eV.", "Up to 11 eV, the mean ε₂, smoothed by 0.1 eV, has a peak of 5.7 at 8.3 eV."]}, "run_times": {"this_property": ["HSE06 single point with band energies (20 atoms, 24 k-points, bands at 4 k-points): 35 s on 32 vCPUs (Intel Xeon).", "r²SCAN single point with independent-particle optics, 2 runs (20 atoms, 72 k-points): 55 s (1 k-point for the optics, 81 empty bands) and 26 min (111 empty bands, k·p interpolation between the k-points) on 4 vCPUs (Intel Xeon).", "Together these used 2.1 vCPU-hours."]}}